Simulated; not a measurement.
{"formula": "ZrNb3Ir6", "space_group": "P2_1/m", "property": "Bader charges", "method": {"name": "r²SCAN, with Bader's analysis of the density", "program": "our DFT code", "known_error": "In our tests on over 100 crystals, our DFT code's and VASP's mean charges of an element differed by 0.01 e in the median, and by about 0.3 e at most, in perchlorates, where our DFT code's match a calculation with all the electrons."}, "notes": ["Sites are numbered by element in the order of the structure's list, and are given only where an element's atoms differ by 0.05 e or more.", "A Bader charge is not an oxidation state: in a salt it's usually smaller, and in an alloy it also counts how the atoms share the space.", "Our own script averages the atoms' charges, and gives any maximum of the density on a bond between two like atoms of a non-metal or metalloid to those atoms.", "Electrons between the atoms, as in an electride, count as an atom's unless the density has a maximum there.", "The values leave out spin–orbit coupling."], "values": {"mean_charges_e": {"Zr": 1.76, "Nb": 1.33, "Ir": -0.96}, "charges_of_unlike_sites_e": {"Nb1": 1.5, "Nb2": 1.18, "Nb3": 1.32, "Ir1": -1.13, "Ir2": -0.98, "Ir3": -1.03, "Ir4": -1.17, "Ir5": -0.61, "Ir6": -0.83}, "mean_basin_volumes_Å3": {"Zr": 11.7, "Nb": 12.3, "Ir": 18.2}}, "structure": {"cell": {"a": 8.732, "b": 3.998, "c": 9.057, "beta": 91.43}, "sites": [["Zr", "2e", 0.0561, 0.25, 0.3809], ["Nb", "2e", 0.2504, 0.25, 0.0165], ["Nb", "2e", 0.4426, 0.25, 0.5917], ["Nb", "2e", 0.6523, 0.25, 0.2087], ["Ir", "2e", 0.1514, 0.25, 0.7068], ["Ir", "2e", 0.3567, 0.25, 0.2965], ["Ir", "2e", 0.5463, 0.25, 0.8991], ["Ir", "2e", 0.7527, 0.25, 0.5073], ["Ir", "2e", 0.8444, 0.25, 0.8079], ["Ir", "2e", 0.9448, 0.25, 0.0922]], "relaxed_in": "r²SCAN", "starting_structure": "a calculated one from the Alexandria database"}, "ground_state": {"method": "r²SCAN", "program": "our DFT code", "energy_above_hull_meV_per_atom": 47, "magnetic_order": "none"}, "run_times": {"this_property": ["Our DFT code, r²SCAN single point with Bader charges (20 atoms, 300 k-points): 56 s on 16 vCPUs (Intel Xeon)."]}}